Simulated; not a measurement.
{"formula": "LiGeBO4", "space_group": "I-4", "property": "piezoelectric response", "method": {"name": "r²SCAN, from the Berry phases and stresses of strained cells, the Born charges and the vibrations at Γ, at 0 K", "program": "dft", "known_error": "In our tests of r²SCAN on three crystals like wurtzite, d₃₃ was 2 to 20% from the measured one, and a soft crystal's coefficients, or those whose electrons' and atoms' parts largely cancel, can be much further off."}, "notes": ["The coefficients are the independent ones of one domain, in Voigt's notation, with x along a and y in the plane of a and b. e is for a held strain, and d for a free crystal. Both change sign in the inverted crystal.", "The remaining notes are on the crystal's structure and ground state.", "The gap in r²SCAN is typically 20 to 30% too narrow, by our tests."], "structure": {"cell": {"a": 4.496, "c": 6.909}, "sites": [["Li", "2a", 0, 0, 0], ["Ge", "2b", 0, 0, 0.5], ["B", "2c", 0, 0.5, 0.25], ["O", "8g", 0.1706, 0.287, 0.3679]], "relaxed_in": "r²SCAN", "starting_structure": "a measured one from the Crystallography Open Database"}, "values": {"largest_longitudinal_e_C_per_m2": 0.47, "largest_longitudinal_d_pC_per_N": 3.2, "largest_shear_d_pC_per_N": 9.4, "size_of_hydrostatic_d_pC_per_N": 0.0, "largest_longitudinal_g_mV_m_per_N": 54.8, "largest_thickness_coupling_k2_percent": 1.9, "largest_shear_thickness_coupling_k2_percent": 4.8, "largest_clamped_film_e31f_C_per_m2": 0.63, "largest_harvesting_figure_GPa": 6.6, "e_C_per_m2": {"e14": -0.24, "e15": 0.17, "e31": 0.18, "e36": -0.61}, "d_pC_per_N": {"d14": -3.1, "d15": 2.2, "d31": 1.1, "d36": -9.1}, "elastic_constants_GPa": {"C11": 176, "C12": 37.0, "C13": 76.2, "C33": 154, "C44": 79.1, "C66": 66.0, "C16": -3.0}}, "ground_state": {"method": "r²SCAN", "program": "dft", "energy_above_hull_meV_per_atom": 0, "magnetic_order": "none"}, "notes_on_the_results": {"notes": ["The longitudinal e is largest in size along (x, y, z) = (0.44, 0.69, 0.58), at −0.47 C/m². Of that, +0.42 comes from the electrons with the atoms held, and −0.89 from the atoms' shifts.", "A plate's most nearly longitudinal thickness vibration has a coupling k² of up to 1.9%, with the plate's normal along (x, y, z) = (0.44, 0.70, 0.56). Along it, the static permittivity with the cell held is 6.3, and the stiffness against stretching is 199 GPa. A shear thickness vibration's k² is up to 4.8%, with the normal along (x, y, z) = (−0.14, 0.72, 0.68). Its motion is along (x, y, z) = (0.98, 0.20, −0.03), with an e of 0.46 C/m² in size and a stiffness at zero field of 73.5 GPa. The static permittivity along that normal is 6.4.", "In a film that its substrate holds in the plane, the transverse coefficient e₃₁,f, which is the charge on its faces for a stretch in the plane, is up to 0.63 C/m² in size, with the film's normal along c. With that normal, e₃₁,f is −0.63 C/m² for a stretch along (x, y, z) = (0.60, 0.80, 0.00), against +0.63 for one across that. Of the −0.63, +0.45 comes from the electrons with the atoms held, and −1.08 from the atoms' shifts. The harvesting figure e₃₁,f²/ε is up to 6.6 GPa, with the normal along c, where the film's relative permittivity is 6.9.", "In size, the largest longitudinal d is 3.2 pC/N, along (x, y, z) = (0.45, 0.68, 0.58). The largest voltage coefficient g of a plate with electrodes on its faces, which is d over the free crystal's permittivity, both along its normal, is 54.8 mV m/N, along (x, y, z) = (0.46, 0.70, 0.55). The largest shear coefficient of any cut is 9.4 pC/N in size, with the field along c, and the shear in the plane normal to the field. The crystal isn't polar, so an equal pressure on all sides gives no polarisation."]}, "run_times": {"this_property": ["r²SCAN DFPT Γ-point phonons, permittivity and Born charges with their ground state (7 atoms, 5×5×5 k-mesh, further k-points of its own for the field's response): 13 s on 4 vCPUs (AMD EPYC 9R45).", "r²SCAN single point with Berry-phase polarisation, 5 runs (7 atoms, 6×6×6 k-mesh): 8 to 11 s each on 4 vCPUs (AMD EPYC), summing to 48 s.", "Together these used 4.1 vCPU-minutes."]}}